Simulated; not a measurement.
{"film": "amorphous Ga–Zn oxide (Ga:Zn = 1:2)", "defect": "one H in an oxygen vacancy", "method": "Plane-wave PAW DFT in VASP 6.6.1, with the potentials In_d, Ga_d_GW, Zn, O and H, at 450 eV, in a periodic amorphous cell of about 72 metal atoms, made self-consistent at the one k-point (¼, ¼, ¼). Each run begins with a rough one in PBEsol, which in a charged cell gives a BRMIX warning, as it starts from neutral atoms. Every run is a single point at a structure that r²SCAN relaxed in our DFT code, in a cell that a learned potential had quenched. A defect's structure is a minimum from a search about one site. It needn't be the lowest there, nor its charge the stable one. The cell has one defect for about 100 O, and a uniform background cancels any charge. Its O are matched to the perfect film's by the least movement, which also names any vacant site, and a distance from the defect is from the nearest of that site and its H. r²SCAN and LAK are meta-GGAs, and HSE06 is a screened hybrid. A hyperfine coupling, as ESR or ENDOR sees it, is between the cell's one unpaired electron and a nucleus, with the atoms at rest, scalar relativity and no spin–orbit coupling. It has an isotropic (Fermi contact) part and a dipolar one, and its principal values include both. The core's polarisation is included for O, and left out for the metals. The nuclear g-factors are 5.586 for ¹H, −0.758 for ¹⁷O, 1.231 for ¹¹⁵In, 1.344 for ⁶⁹Ga and 0.350 for ⁶⁷Zn, from PySCF's table. An atom's spin is that within its own sphere, so the atoms' spins add up to less than one, and H's small sphere holds only about 37% of a neutral H atom's. The spread is the share of the atoms over which the spin lies, by the participation ratio of their spins' sizes. The pattern's standard deviation is that in field of all the ESR lines together, resolved splittings included, from the couplings of all the cell's In, Ga and H, taken as those isotopes, over all directions, at a g of 2 and in a much greater field. It isn't one line's width, and where one nucleus gives most of it, ESR may see separate lines. In, Ga and Zn count as bonded to O within 2.65, 2.35 and 2.5 Å, and to H within 2.45, 2.2 and 2.25, and H to O within 1.3.", "film's_making": "The film is modelled by 7 cubic, periodic and stoichiometric cells of 156 atoms, with no surface and no hydrogen of their own. A learned potential cooled each from a melt, at 30 K/ps from 1,900 to 700 K, at no pressure. Most compositions were cooled more slowly, but those like this one then tend to crystallise. 1 more of this film's cells was dropped for beginning to crystallise. r²SCAN relaxed the cells to zero pressure, though a cube keeps a shear stress of about 1 GPa, and aged them: it put a vacancy (neutral, and +2) or a proton at each O, or a hydride beside each metal atom, relaxed, undid that and relaxed again, and kept any form that was over 0.04 eV lower with no O–O or metal–metal bond. A wider search can still find lower ones. A sputtered or ALD film isn't made so, and its structure may differ.", "known_errors": "Such a form is almost never the stable one, and many sites have none. Of about 2,100, 99% lay over the mean of the two neighbouring charges in HSE06, and a neutral H atom by 1.7 to 3.2 eV. In eight small radicals in r²SCAN, each element's largest principal values were on average within 3% of those of PySCF with all electrons. In another, whose spin lies in a p orbital of O, r²SCAN's isotropic part there was 50% too large, and HSE06's 4%. At a Zn with spin in its d shell, the core's term that is left out can exceed the isotropic coupling. In six defects' cells in r²SCAN, four k-points moved the largest isotropic coupling by at most 3%, though in three the gap closed, so a larger cell, which wasn't tried, might not hold the electron so. LAK's and HSE06's values are at r²SCAN's structure, and would differ at their own. No second code has repeated a film.", "lab_check": "Against the largest principal values at ten nuclei, of interstitial Zn in ZnSe, H in CaF₂, muonium in MgO and the radicals ZnH, GaO and InO, HSE06's median miss was 5%, with eight within 30%, which passes our bars of 15% and three quarters. r²SCAN's was 5%, and LAK's 6%. But the only Ga and In among them, in GaO and InO, were 46 and 68% too small in HSE06, 30 and 44% in r²SCAN, and 10 and 12% in LAK. We found no measured coupling of a vacancy, or in a film.", "series": "Hyperfine couplings: single H atoms in oxygen vacancies in amorphous Ga–Zn oxide (Ga:Zn = 1:2)", "cell": {"name": "cell 4, site 120", "atoms_with_no_defect": "Ga24 Zn48 O84", "side_Å": 12.56, "film's_density_g/cm³": 5.14}, "charge": "0", "hydrogen_is": "H on metal", "metals_about_the_vacant_site_in_the_perfect_film": "Zn4", "atoms_within_4_Å_of_the_defect_or_described_below,_by_their_numbers_in_this_cell,_xyz_in_Å": "the vacant site: 0.08 -0.13 -0.35; H 155: 0.00 0.00 0.00; Zn 39: -0.91 -1.35 0.36; Zn 44: 0.66 1.15 1.07; Zn 26: -0.12 -1.32 -2.36; O 92: 2.22 -0.30 1.36; O 136: 1.41 -2.05 -1.55; O 78: -1.75 2.01 0.18; Zn 29: 2.62 -1.06 -0.36; O 106: -1.44 -2.29 -1.20; O 150: -2.83 -0.93 0.78; O 79: -0.76 -2.12 2.15; Zn 64: -2.00 1.85 -1.82; O 130: 1.71 2.70 0.51; Zn 63: 1.13 -1.74 2.52; O 114: 0.38 1.47 2.93; O 103: -1.27 -0.22 -3.36; Ga 12: -3.15 0.92 0.68; O 148: -0.24 2.40 -2.54; O 96: 3.43 0.40 -1.42; Zn 59: 1.00 3.29 -1.43; O 141: -3.51 0.64 -1.35; Zn 55: -2.48 -1.19 2.69; Ga 17: 2.69 1.35 -2.85; O 109: -2.71 0.84 2.75; O 147: 1.95 -3.13 1.47; Zn 68: 0.57 -0.91 5.86; Zn 30: 5.29 2.61 -4.51; Zn 69: -0.01 1.19 -4.20; O 110: 1.28 0.07 -5.14", "about_this_form": ["In r²SCAN this form's highest filled level lies over the conduction edge or within 0.3 eV of it, so in a larger cell the band may take its electrons."], "electrons": "one more than O²⁻, OH⁻, H⁻ and H₂ need", "spin's_spread": {"r²SCAN": 0.034, "LAK": 0.034, "HSE06": 0.029}, "atom_with_the_most_spin_in_its_sphere": {"r²SCAN": "Ga 17", "LAK": "Ga 17", "HSE06": "Ga 17"}, "nuclei,_which_are_any_H_and_the_atoms_with_the_most_spin_or_contact_density": [{"nucleus": "¹H of atom 155", "neighbours_(and_how_many_O_each_metal_has)": "Zn at 1.66 Å (3 O), Zn at 1.70 Å (3 O); nearest O at 2.62 and 2.67 Å", "spin_in_s,_p_and_d": {"r²SCAN": "0.001 0.000 0.000", "LAK": "0.001 0.000 0.000", "HSE06": "0.001 0.000 0.000"}, "isotropic_coupling_MHz": {"r²SCAN": 5.5, "LAK": 4.8, "HSE06": 4.0}, "principal_values_MHz": {"r²SCAN": [4.4, 4.6, 7.6], "LAK": [3.7, 3.8, 6.9], "HSE06": [2.8, 2.9, 6.3]}}, {"nucleus": "⁶⁹Ga of atom 17", "neighbours": "O at 1.85, 1.86 and 1.90 Å; nearest metal Zn at 2.85 Å", "from_the_defect_Å": 3.9, "in_the_perfect_film": "O at 1.84, 1.85, 1.86 and 1.88 Å; nearest metal Ga at 2.74 Å", "moved_from_there_Å": 0.35, "spin_in_s,_p_and_d": {"r²SCAN": "0.139 0.118 0.001", "LAK": "0.146 0.119 -0.001", "HSE06": "0.148 0.123 0.004"}, "isotropic_coupling_MHz": {"r²SCAN": 2727, "LAK": 2907, "HSE06": 2874}, "principal_values_MHz": {"r²SCAN": [2653, 2655, 2874], "LAK": [2827, 2829, 3066], "HSE06": [2795, 2796, 3030]}}, {"nucleus": "¹⁷O of atom 96", "neighbours_(and_how_many_O_each_metal_has)": "Ga at 1.86 Å (3 O), Zn at 1.98 Å (4 O), Zn at 2.08 Å (4 O), Zn at 2.17 Å (4 O)", "from_the_defect_Å": 3.55, "in_the_perfect_film": "Ga at 1.85 Å (4 O), Zn at 2.00 Å (5 O), Zn at 2.06 Å (4 O), Zn at 2.07 Å (4 O)", "moved_from_there_Å": 0.26, "spin_in_s,_p_and_d": {"r²SCAN": "0.006 0.059 0.000", "LAK": "0.006 0.064 0.000", "HSE06": "0.006 0.058 0.000"}, "isotropic_coupling_MHz": {"r²SCAN": -53.8, "LAK": -54.8, "HSE06": -54.0}, "principal_values_MHz": {"r²SCAN": [-41.6, -41.7, -78.0], "LAK": [-42.6, -43.0, -78.8], "HSE06": [-41.5, -42.0, -78.5]}}, {"nucleus": "¹⁷O of atom 110", "neighbours_(and_how_many_O_each_metal_has)": "Ga at 1.85 Å (4 O), Zn at 1.95 Å (4 O), Zn at 1.97 Å (4 O)", "from_the_defect_Å": 4.94, "in_the_perfect_film": "Ga at 1.88 Å (4 O), Ga at 1.94 Å (4 O), Zn at 1.94 Å (4 O)", "moved_from_there_Å": 1.04, "spin_in_s,_p_and_d": {"r²SCAN": "0.008 0.047 0.000", "LAK": "0.008 0.050 0.000", "HSE06": "0.008 0.042 0.000"}, "isotropic_coupling_MHz": {"r²SCAN": -71.4, "LAK": -73.6, "HSE06": -72.6}, "principal_values_MHz": {"r²SCAN": [-62.2, -62.3, -89.9], "LAK": [-64.2, -65.0, -91.5], "HSE06": [-63.5, -63.9, -90.4]}}, {"nucleus": "⁶⁷Zn of atom 69", "neighbours": "O at 1.95, 2.04, 2.06 and 2.08 Å; nearest metal Zn at 2.92 Å", "from_the_defect_Å": 4.07, "in_the_perfect_film": "O at 1.94, 1.97, 2.03 and 2.03 Å; nearest metal Zn at 2.87 Å", "moved_from_there_Å": 0.14, "spin_in_s,_p_and_d": {"r²SCAN": "0.002 0.003 0.011", "LAK": "0.000 0.002 0.011", "HSE06": "0.003 0.004 0.009"}, "isotropic_coupling_MHz": {"r²SCAN": 8.1, "LAK": 2.0, "HSE06": 12.3}, "principal_values_MHz": {"r²SCAN": [4.8, 8.1, 11.3], "LAK": [-1.2, 1.9, 5.5], "HSE06": [9.1, 12.0, 15.8]}}, {"nucleus": "⁶⁷Zn of atom 68", "neighbours": "O at 1.88, 1.94, 1.97 and 2.01 Å; nearest metal Ga at 2.98 Å", "from_the_defect_Å": 5.96, "in_the_perfect_film": "O at 1.83, 1.88 and 1.94 Å; nearest metal Zn at 2.87 Å", "moved_from_there_Å": 0.36, "spin_in_s,_p_and_d": {"r²SCAN": "0.003 0.004 0.003", "LAK": "0.003 0.004 0.003", "HSE06": "0.003 0.004 0.001"}, "isotropic_coupling_MHz": {"r²SCAN": 15.1, "LAK": 14.6, "HSE06": 14.0}, "principal_values_MHz": {"r²SCAN": [13.7, 14.3, 17.2], "LAK": [13.2, 13.8, 16.8], "HSE06": [13.0, 13.3, 15.8]}}, {"nucleus": "⁶⁷Zn of atom 30", "neighbours": "O at 1.95, 2.01, 2.06, 2.09 and 2.30 Å; nearest metal Zn at 2.81 Å", "from_the_defect_Å": 7.2, "in_the_perfect_film": "O at 1.95, 2.00, 2.05, 2.13 and 2.26 Å; nearest metal Zn at 2.95 Å", "moved_from_there_Å": 0.2, "spin_in_s,_p_and_d": {"r²SCAN": "0.003 0.002 0.001", "LAK": "0.003 0.002 0.001", "HSE06": "0.003 0.002 0.001"}, "isotropic_coupling_MHz": {"r²SCAN": 14.8, "LAK": 13.4, "HSE06": 13.3}, "principal_values_MHz": {"r²SCAN": [14.2, 14.4, 15.9], "LAK": [12.8, 13.0, 14.5], "HSE06": [12.7, 12.8, 14.3]}}], "ESR_pattern's_standard_deviation_mT": {"whole": {"r²SCAN": 109.0, "LAK": 116.2, "HSE06": 114.9}, "without_the_nucleus_that_adds_most": {"r²SCAN": 1.3, "LAK": 1.2, "HSE06": 1.0}}, "run_times": ["r²SCAN single point with spin, and hyperfine couplings, in VASP (156 atoms): 1,292 s on 16 vCPUs (AMD EPYC).", "LAK single point with spin, and hyperfine couplings, in VASP (156 atoms): 1,377 s on 16 vCPUs (AMD EPYC).", "HSE06 single point with spin, and hyperfine couplings, in VASP (156 atoms): 3,138 s on 32 vCPUs (AMD EPYC)."]}